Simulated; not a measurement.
{"formula": "Cs2PuBr4F2", "space_group": "C2/m", "property": "magnetic ground state among collinear orders", "method": {"name": "r²SCAN+rVV10", "program": "dft", "known_error": "On compounds of Ce, Yb and the actinides in our tests, it told rightly whether a magnet has a net moment or is an antiferromagnet in 29 of 41, and gave moments to 30 of 43 that have no magnetic order."}, "notes": ["The moments are spins alone, and a site's is that within a sphere whose radius is about 0.4 of its atom's shortest bond.", "The values with spin–orbit coupling rest on a further run, with no atom moved and the spins started along c. All the others leave it out. A small change in an actinide's spin doesn't show that the coupling matters little.", "A partly filled 5f shell has several states in r²SCAN, and a calculation can end in one that is up to 0.1 eV per atom above the lowest, with another gap and another ranking of the magnetic orders.", "The moments on plutonium are the spins alone, without the orbital moment, which opposes the spin and is usually as large or larger. The real moments on plutonium, and their order, may be quite different, or they may vanish.", "r²SCAN puts the filled 5f levels of plutonium too high and the empty ones too low, so the real gap may be much wider than r²SCAN's, as it was by 1.5 to 2 eV in our tests of three dioxides."], "caution": "Some of these results are doubtful; see the notes after them.", "values": {"magnetic_order": "ferromagnetic", "kind_of_order_is_decided_in_this_method": false, "net_moment_μB_per_formula_unit": 4.0, "magnetisation_T": 0.16, "site_moments_μB": {"Pu": 3.48}, "with_spin_orbit": {"sizes_of_spin_moments_μB": {"Pu": 3.32}, "net_spin_moment_μB_per_formula_unit": 3.87}, "without_it_on_the_same_k_points": {"sizes_of_spin_moments_μB": {"Pu": 3.48}, "net_spin_moment_μB_per_formula_unit": 4.0}, "list_of_orders": [{"order": "parallel spins", "energy_meV_per_magnetic_atom": 0}, {"order": "spins opposed in all of the Pu–Pu pairs at 6.06 Å and none at 7.30 Å", "energy_meV_per_magnetic_atom": 0.0}, {"order": "spins opposed in all of the Pu–Pu pairs at 6.06 Å and all at 7.30 Å", "energy_meV_per_magnetic_atom": 0.0}, {"order": "spins opposed in none of the Pu–Pu pairs at 6.06 Å and all at 7.30 Å", "energy_meV_per_magnetic_atom": 0.1}]}, "structure": {"cell": {"a": 12.212, "b": 8.003, "c": 6.061, "beta": 101.95}, "sites": [["Cs", "4i", 0.3309, 0, 0.6713], ["Pu", "2a", 0, 0, 0], ["Br", "8j", 0.1002, 0.2556, 0.7986], ["F", "4i", 0.1374, 0, 0.2691]], "relaxed_in": "r²SCAN+rVV10", "starting_structure": "a calculated one from the Alexandria database"}, "ground_state": {"method": "r²SCAN+rVV10", "program": "dft", "energy_above_hull_meV_per_atom": 63}, "notes_on_the_results": {"notes": ["By their coarse meshes of k-points, the list's energies can be several meV off.", "The lowest orders that were compared lie within 1 meV per magnetic atom of each other, so in this method the crystal would order only below about 10 K, if at all, unless other pairs of spins couple more strongly.", "The magnetic order is undecided, since the lowest states are too close to rank with confidence. One of them has opposed spins and no net moment, and the values are for another.", "This is the lowest state found from six collinear starts. The list's distances and energies, per Pu, are from rougher runs with fewer k-points, on the structure relaxed from parallel spins. With the full k-points, and relaxed only where that promised a gain, the best other state lies within 0.1 meV per Pu of it. The gap depends on the order: in r²SCAN+rVV10 and on the same k-points, another state, with opposed spins and no net moment, has a gap that is 0.10 eV wider. The list leaves out further states, from +0.2 up."]}}